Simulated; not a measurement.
{"formula": "ICl", "space_group": "P2_1/c", "property": "orbital make-up of the electronic states", "method": {"name": "r²SCAN+rVV10, with Löwdin's projections of the states", "program": "our DFT code", "known_error": "In our tests on 61 crystals, our DFT code and VASP agreed within 0.05 eV on a centre and 1 point on a share nine times in ten, but another choice of orbitals often changes a share by 10 to 60% of itself, and typically moves a centre by 0.1 eV, or by 0.3 for an early metal's d and 0.7 for a metal's p."}, "notes": ["Our DFT code projects the states on free atoms' orbitals, made orthogonal by Löwdin's method, and our own script averages over energy, so counts and shares are approximate.", "A shell's centre is the mean energy of the middle 80% of its filled states, over all its element's atoms, and its marks are the means around their 10% and 90% points. Its count includes its share of the bonds, so a formally empty shell has one too.", "Energies are from the valence-band top, and states are counted down to −17 eV. A shell may have gaps between its marks, so its centre is a mean and needn't be a level. Weight in a distant band can pull a mark far out, and the centre too.", "The shares of the highest filled and the lowest empty state are means over any states that are degenerate with them. Those within 0.3 eV can differ, since a flatter band nearby can outweigh that state.", "The rest of the states lies in shells that aren't named, such as most elements' outer s, or in no orbital, as between the atoms.", "These states are calculated without spin–orbit coupling, which would split I 5p.", "The remaining notes are on the crystal's structure and ground state.", "The gap of a halide in r²SCAN+rVV10 is typically 25 to 35% too narrow, by our tests."], "structure": {"cell": {"a": 8.884, "b": 8.109, "c": 7.385, "beta": 91.13}, "sites": [["I", "4e", 0.0254, 0.1176, 0.2571], ["I", "4e", 0.3116, 0.0218, 0.1151], ["Cl", "4e", 0.2347, 0.6942, 0.1214], ["Cl", "4e", 0.4015, 0.1979, 0.5963]], "relaxed_in": "r²SCAN+rVV10", "starting_structure": "a calculated one from the Materials Project"}, "values": {"filled_shells": {"I 5p": {"electrons_per_atom": 4.6, "centre_eV": -2.25, "lower_mark_eV": -5.8, "upper_mark_eV": -0.3}, "Cl 3p": {"electrons_per_atom": 5.3, "centre_eV": -2.51, "lower_mark_eV": -5.1, "upper_mark_eV": -0.9}}, "shares_within_0.3_eV_of_the_valence_band_top_percent": {"I 5p": 81, "Cl 3p": 18, "the rest": 1}, "shares_within_0.3_eV_of_the_conduction_band_bottom_percent": {"I 5p": 68, "Cl 3p": 25, "the rest": 7}, "shares_of_the_highest_filled_state_percent": {"I 5p": 74, "Cl 3p": 26, "the rest": 1}, "shares_of_the_lowest_empty_state_percent": {"I 5p": 68, "Cl 3p": 24, "the rest": 8}}, "ground_state": {"method": "r²SCAN+rVV10", "program": "our DFT code", "energy_above_hull_meV_per_atom": 0, "magnetic_order": "none"}, "run_times": {"this_property": ["Our DFT code, r²SCAN+rVV10 single point with density of states (16 atoms, 36 k-points, 392-point k-mesh for the density of states): 50 s on 16 vCPUs (AMD EPYC)."]}}